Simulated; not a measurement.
{"formula": "YNi5", "space_group": "P6/mmm", "property": "magnetic ground state among collinear orders", "method": {"name": "r²SCAN", "program": "dft", "known_error": "On metals of V to Ni other than oxides and halides in our tests, it told rightly whether a magnet has a net moment or is an antiferromagnet in 82 of 96, made strong magnets' net moments 14% too large on average, and gave moments to 13 of 22 that have no magnetic order."}, "notes": ["The moments are spins alone, and a site's is that within a sphere whose radius is about 0.4 of its atom's shortest bond.", "A label such as Ni1 counts that element's sites, in the structure's order.", "Moments that are too large can reverse the polarisation's sign, as they do in iron.", "In our tests r²SCAN made most magnetic metals' net moments too large, a few by over half. A weak moment can be several times too large, and even a large one may not be real."], "caution": "Some of these results are doubtful; see the notes after them.", "structure": {"cell": {"a": 4.842, "c": 3.914}, "sites": [["Y", "1a", 0, 0, 0], ["Ni", "2c", "1/3", "2/3", 0], ["Ni", "3g", 0.5, 0, 0.5]], "relaxed_in": "r²SCAN", "starting_structure": "a measured one from the Crystallography Open Database"}, "values": {"magnetic_order": "ferromagnetic", "kind_of_order_is_decided_in_this_method": true, "net_moment_μB_per_formula_unit": 1.89, "magnetisation_T": 0.28, "site_moments_μB": {"Y": -0.07, "Ni1": 0.4, "Ni2": 0.51}, "spin_polarisation_at_fermi_level_percent": -52, "list_of_orders": [{"order": "parallel spins", "energy_meV_per_magnetic_atom": 0}, {"order": "spins opposed in 1/3 of the Ni1–Ni1 pairs at 2.80 Å and none of the Ni2–Ni2 pairs at 3.91 Å (0.3 μB on only 4/5 of the Ni)", "energy_meV_per_magnetic_atom": 25}, {"order": "spins opposed in all of the Ni2–Ni2 pairs at 3.91 Å (0.2 μB on only 3/5 of the Ni)", "energy_meV_per_magnetic_atom": 26}]}, "measured": ["Measurements find no magnetic order (quoted by Bajorek et al., Materials Science-Poland, 2006)."], "ground_state": {"method": "r²SCAN", "program": "dft", "energy_above_hull_meV_per_atom": 0}, "notes_on_the_results": {"notes": ["By their coarse meshes of k-points, the list's energies can be several meV off.", "The polarisation is averaged over about 0.1 eV, and is negative since it favours the minority spin.", "This is the lowest state found from 11 collinear starts. The list's distances and energies, per Ni, are from rougher runs with fewer k-points, on the structure relaxed from parallel spins. With the full k-points, and relaxed only where that promised a gain, the best other state lies 25 meV per Ni higher. The list leaves out the state without moments, which lies at +28."]}}